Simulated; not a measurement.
{"formula": "MgIn2F4", "space_group": "I4/mmm", "property": "band gap", "method": {"name": "HSE06, without phonons or spin–orbit coupling, but for the values that name the coupling", "program": "dft", "known_error": "In our tests on 31 oxides and halides of Zn, Cd, Ga, In, Ge, Sn or Sb, HSE06's gap was nearly always narrower than the measured one, by 0.55 eV on average."}, "notes": ["HSE06's band edges were sought on its k-mesh, at points where the ground state's bands lie at or near their edges, and where its own levels pointed to a narrower gap. So a place that symmetry doesn't fix is usually taken from those bands, and is only rough.", "Coordinates of k are in the reciprocal axes of the conventional cell."], "structure": {"cell": {"a": 3.931, "c": 14.96}, "sites": [["Mg", "2a", 0, 0, 0], ["In", "4e", 0, 0, 0.3519], ["F", "4c", 0, 0.5, 0], ["F", "4e", 0, 0, 0.1316]], "relaxed_in": "r²SCAN", "starting_structure": "a calculated one from the Alexandria database"}, "values": {"band_gap_eV": 3.38, "gap_type": "indirect", "valence_top_at": "near k = (0.4, 0, 0)", "conduction_bottom_at": "near k = (0.44, 0, 1)", "least_direct_gap_eV": 3.43, "least_direct_gap_at": "near k = (0.44, 0, 1)", "band_gap_with_spin_orbit_eV": 3.36}, "ground_state": {"method": "r²SCAN", "program": "dft", "energy_above_hull_meV_per_atom": 115, "band_gap_eV": 2.86, "magnetic_order": "none"}, "notes_on_the_results": {"notes": ["At their nearest, the two edges' k-points lie 0.25 Å⁻¹ apart.", "The gap with spin–orbit coupling is HSE06's, less the 0.02 eV that the coupling takes from the gap in r²SCAN on this structure."]}, "run_times": {"this_property": ["HSE06 single point with band energies (7 atoms, 72 k-points, bands at 3 k-points): 7 s on 16 vCPUs (Intel Xeon).", "r²SCAN+SOC single point with band energies (7 atoms, 72 k-points, with a search for the band edges over many further k-points): 5 s on 16 vCPUs (AMD EPYC).", "Together these used 3.2 vCPU-minutes.", "Of these, the runs added for a study of the band edges with spin–orbit coupling (methods run: r²SCAN+SOC) used 80 vCPU-seconds.", "A calculation may also rest on runs that weren't added for it."]}}